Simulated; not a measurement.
{"formula": "Ce2Ir3Cu", "space_group": "R-3m", "property": "relaxed structure and formation energy", "method": {"name": "r²SCAN", "program": "dft", "known_error": "On alloys and other crystals with few anions or none in our tests, it missed measured formation enthalpies by 0.05 eV per atom and volumes by 1.5% on average. Its competing phases and elements may have used any of our builds. Put on one zero, their energies agreed within 0.13 meV per atom in nine of ten, but about one magnetic run in fifty ended in another state."}, "notes": ["A learned potential took the relaxation's first steps, and DFT finished it. No distortion of lower symmetry was looked for, except any that an order of spins or orbitals brings, so the crystal may be unstable against one.", "The values with spin–orbit coupling rest on a further run, with no atom moved. All the others leave it out.", "The hull is built from a list of measured and predicted phases of these elements, in the same method. Most of those were relaxed by a learned potential and then loosely by DFT, which in a few left the potential's cell as it was.", "In our tests the cohesive energies of 22 transition metals missed by 0.4 eV per atom on average, and a compound carries its elements' errors in proportion.", "The states at the Fermi level are averaged over about 0.1 eV.", "The formation energy is relative to fcc Ce, fcc Ir and fcc Cu.", "Our list of phases has no other structure of this formula, so none was compared.", "r²SCAN leaves the 4f electron of trivalent Ce at the Fermi level, which can make an insulator a metal. A partly filled 4f shell has several states in r²SCAN, and a calculation can end in one that is up to 0.1 eV per atom above the lowest."], "structure": {"cell": {"a": 5.485, "c": 12.139}, "sites": [["Ce", "6c", 0, 0, 0.3761], ["Ir", "9d", 0.5, 0, 0.5], ["Cu", "3a", 0, 0, 0]], "relaxed_in": "r²SCAN", "before_relaxation": {"source": "a calculated one from the Alexandria database", "space_group": "R-3m", "cell": {"a": 5.507, "c": 12.282}, "sites": [["Ce", "6c", 0, 0, 0.3764], ["Ir", "9d", 0.5, 0, 0.5], ["Cu", "3a", 0, 0, 0]]}}, "values": {"formation_energy_eV_per_atom": -0.686, "energy_above_hull_meV_per_atom": 13, "cohesive_energy_eV_per_atom": 6.22, "band_gap_eV": 0.0, "states_at_fermi_level_per_eV_per_atom": 1.08, "unenhanced_sommerfeld_coefficient_mJ_per_K2_per_mol_of_atoms": 2.54, "density_g_per_cm3": 14.5, "volume_Å3_per_atom": 17.57, "magnetic_order": "none", "formation_energy_with_spin_orbit_eV_per_atom": -0.693, "band_gap_with_spin_orbit_eV": 0.0, "states_at_fermi_level_with_spin_orbit_per_eV_per_atom": 1.09, "dimensions_of_bonding": 3, "is_polar": false, "nearest_neighbours_Å": {"Ir–Cu": 2.57, "Ce–Ir": 2.99}, "neighbours": {"Ce": "9 Ir (3 at 2.99 and 6 at 3.13 Å), 4 Ce (1 at 3.01 and 3 at 3.33 Å) and 3 Cu at 3.21 Å", "Ir": "2 Cu at 2.57 Å, 4 Ir at 2.74 Å and 6 Ce (2 at 2.99 and 4 at 3.13 Å) [icosahedron]", "Cu": "6 Ir at 2.57 Å and 6 Ce at 3.21 Å [icosahedron]"}, "lowest_mixture_of_other_formulas": [{"formula": "CeIr2", "space_group": "Fd-3m", "share_of_atoms": 0.5, "formation_energy_eV_per_atom": -0.822, "structure_is_from": "the Materials Project"}, {"formula": "CeIr", "space_group": "Cmcm", "share_of_atoms": 0.333, "formation_energy_eV_per_atom": -0.864, "structure_is_by_analogy": true}, {"formula": "Cu", "share_of_atoms": 0.167}], "energy_above_that_mixture_meV_per_atom": 13}, "notes_on_the_results": {"notes": ["The relaxed crystal is itself among the listed phases, one from Alexandria.", "No lower state came from starting with parallel or opposed spins."]}, "run_times": {"relaxation_and_ground_state": ["The learned potential PET-MAD, first guess at the structure, which DFT may not use (6 atoms): 9 s on 4 vCPUs (AMD EPYC).", "r²SCAN single point, 13 runs: from 10 s (6 atoms, 7×7×7 k-mesh, light settings) to 29 s (12 atoms, 200 k-points, spin-polarised, light settings) on 4 vCPUs (Intel Xeon), summing to 3.8 min.", "r²SCAN single point, 5 runs (12 atoms, spin-polarised, light settings): from 7 s to 27 s (both of those: 200 k-points) on 16 vCPUs, summing to 96 s.", "r²SCAN relaxation (6 atoms, 7×7×7 k-mesh, 5 steps): 18 s on 4 vCPUs (Intel Xeon).", "r²SCAN single point with band energies (6 atoms, 484 k-points, bands at 247 k-points): 27 s on 4 vCPUs (Intel Xeon).", "r²SCAN single point with density of states (6 atoms, 243 k-points, 1,944-point k-mesh for the density of states): 12 s on 4 vCPUs (Intel Xeon).", "r²SCAN+SOC single point with density of states (6 atoms, 243 k-points, 1,944-point k-mesh for the density of states): 29 s on 16 vCPUs (Intel Xeon).", "Together these used 53 vCPU-minutes."]}}